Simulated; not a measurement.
{"property": "binding of a point defect to a dislocation", "host": "Ge", "host_structure": "diamond-cubic", "dislocation": "90° Shockley partial", "burgers_vector": "1/6⟨112⟩, 2.32 Å long", "line": "⟨110⟩", "glide_plane": "{111}", "form": "glide set, with the double-period reconstruction", "defect": "interstitial Cu", "series": ["Interstitials at the 90° Shockley partial (double period) in Ge, by defect", "Interstitial Cu at the dislocations of Ge, by dislocation", "Interstitial Cu at the 90° Shockley partial (double period) in diamond-cubic elements, by host"], "definition": "The defect's energy in the perfect crystal less that at its best place found at the core, each over the same cell without it, so that a positive value means attraction. The defect is defined by the atoms added and removed, and may take any shape. The main value has the Fermi level at the middle of each method's own gap, and on each side the charge that HSE06 makes stable there, among those found. The cores' own bands keep their filling.", "cell": "A periodic cell of 576 atoms, 16.1 Å long along the line, has two straight dislocations of opposite sign, joined by a ribbon of intrinsic stacking fault. Each lies 20 Å from the nearest other, and the cell was strained to cancel its mean stress, except along the line. One dislocation takes the defect.", "method": "Plane-wave PAW DFT in our DFT code, at 0 K, with no vibrations or spin–orbit coupling. Every run has a cutoff of 330 eV (the middle of its fade, and below the program's default for many elements), with our DFT code's larger frozen core for Ge, and Gaussian smearing of 0.01 eV. r²SCAN relaxed the structures, at its own lattice. The values in HSE06 and a dielectric-dependent r²SCAN hybrid (5.6% exact exchange, which is 1/ε∞ in r²SCAN) are single points on those. Each supercell's energy follows our DFT code's search for lower electronic states, magnetic ones included. The reference is a perfect supercell of 576 atoms with the same length along the line. Forces are under 0.02 eV/Å, at the k-point (¼, ¼, ¼). Charged cells have Kumagai and Oba's correction, with r²SCAN's static permittivity (a mean of 17.7), and the two cells are aligned by the potential at the atoms farthest from the cores. A charge counts only where our own test finds its carriers bound to the defect, and not spread through the cell or along a core. A carrier that only a hybrid's own relaxation would trap is missed.", "search": "At the core the learned potential PET-MAD made 96 relaxations, from unlike hollows and other places and from random leaps. At each charge of the main search another learned potential relaxed 76 starts. In 104 more in all, the interstitial had changed places with a near atom. DFT relaxed 19 structures: the lowest of those, and at other charges its own lowest. The perfect crystal was searched likewise, with 9 in DFT.", "known_errors": "This kind of calculation missed its small check against measurements. In Si, r²SCAN binds neutral O 44% and neutral B 90% more strongly than measured, and neutral Au 53% more weakly, though measurements average over sites. A weaker check of sites, mostly against images of nitride alloys, passed with 9 of 10: in eight cases in GaN, AlN and diamond (four from one experiment) r²SCAN puts the solute on the observed side of the core, as its size alone would, and in GaN it picks the dislocation that gathers more Al, but not the one that gathers more Mg. Binding energies in other hosts, and the charge levels, are unchecked. In 15 repeats, a cell with 1.8 times the atoms changed r²SCAN's binding by 0.025 eV (3%) on average, and by up to 0.08 eV (20%) for a charged dopant in GaAs. In 5, a longer line changed it by 0.016 eV (1%) on average. In 29 random cases, two searches from different seeds, one twice as wide and neither with exchanges of atoms, gave main values within 0.05 eV in 25. For a vacancy and an interstitial in SiC they differed by 0.6 and 0.7 eV (19 and 66%). In 6 cases the energy at some charge differed by over 0.1 eV, so the other charges and the levels are less sure. On 67 bindings in 14 semiconductors, r²SCAN in VASP differed by 0.024 eV (2%) on average, and at most by 0.18 eV (43%), for Cu in InP. That leaves out five in which VASP ended in another spin state, and those in which it gave no value. In 58 tests of r²SCAN, PBEsol and RPBE on small cells, these settings gave forces within 0.5% of those at 600 eV with the default cores.", "doubts": ["Some of these results are doubtful; see the notes after them."], "charge": {"at_the_core": -1, "in_the_perfect_crystal": 1}, "binding_energy_eV": {"r²SCAN": 0.49, "HSE06": 0.51, "dielectric-dependent r²SCAN hybrid": 0.47}, "agreement": "All find attraction. They span 0.04 eV, or 8% of their mean size.", "by_charge": {"+3": {"r²SCAN at the core": "not calculated", "r²SCAN in the perfect crystal": "leaves holes in a band"}, "+1": {"r²SCAN at the core": "6 Ge at 2.45–3.00 Å, 0.0 μB", "r²SCAN in the perfect crystal": "6 Ge at 2.45 Å, 0.0 μB", "binding_eV": {"r²SCAN": 0.46, "HSE06": 0.49}}, "0": {"r²SCAN at the core": "6 Ge at 2.43–2.93 Å, 1.0 μB", "r²SCAN in the perfect crystal": "leaves electrons in a band"}, "−1": {"r²SCAN at the core": "5 Ge at 2.29–2.78 Å, 0.0 μB", "r²SCAN in the perfect crystal": "5 Ge at 2.22–2.53 Å, 0.0 μB, and metastable, as freeing carriers to a band gains 0.69 eV"}, "−3": {"r²SCAN at the core": "leaves electrons in a band", "r²SCAN in the perfect crystal": "not calculated"}}, "charge_levels": {"about": "Transitions between the charges that count, in eV above the perfect crystal's valence edge, so with no shallow, hydrogen-like ones. HSE06 has only the charges that r²SCAN makes stable in or near its gap, at the core or in the crystal. The core's are given only within the window in which the clean core stays neutral, as judged by the clean array's bands and by opening a bond to trap two carriers.", "r²SCAN": {"crystal's_gap": 0.34, "in_the_perfect_crystal": "none found", "window": [0.02, 0.24], "at_the_core": {"+1/−1": 0.16}, "binding_eV_with_the_Fermi_level_at_the_window's_ends": [0.46, 0.63]}, "HSE06": {"crystal's_gap": 0.77, "in_the_perfect_crystal": "none found", "window": [0.04, 0.61], "at_the_core": {"+1/−1": 0.38}, "binding_eV_with_the_Fermi_level_at_the_window's_ends": [0.49, 0.95]}}, "by_place": {"about": "r²SCAN's binding at each unlike place that it relaxed, with the charge +1 there and in the perfect crystal.", "columns": ["x from the core's middle (Å)", "y", "the clean site's volume (% over the crystal's)", "nearest atoms", "binding (eV)"], "rows": [[1.6, -0.2, 2.1, "6 Ge at 2.45–3.00 Å", 0.46], [1.1, -1.0, 0.3, "6 Ge at 2.43–3.02 Å", 0.45], [-0.1, 1.5, 4.2, "6 Ge at 2.37–2.76 Å", 0.43], [-1.4, -0.3, 1.9, "5 Ge at 2.43–2.92 Å", 0.42], [1.6, 1.2, 4.2, "5 Ge at 2.37–2.53 Å", 0.38], [1.9, 1.3, 4.8, "6 Ge at 2.44–2.85 Å", 0.38]]}, "structures_in_r²SCAN": {"about": "Of the main states. Atoms are given in Å from the guest, with z along the line, and at the core y normal to {111}. The crystal's nearest neighbours are 2.46 Å apart. An interstitial's clean site is the six nearest atoms of the clean cell. A Löwdin charge depends on its basis, and suits only a comparison of the two places.", "clean_core": {"period_ang": 8.03, "in_8.03_ang_of_line": {"rings_of_3_4_5_or_7_atoms": {"5": 4, "7": 8}, "atoms_without_their_four_usual_neighbours": {}}, "shortest_and_longest_bonds_ang": {"Ge–Ge": [2.4, 2.58]}, "least_and_greatest_bond_angle_deg": [94, 134]}, "at_the_core": {"ang_from_the_core's_middle": 4.4, "side": "level with its middle", "clean_site's_Voronoi_volume_percent_over_the_crystal's": 2.2, "electron's_potential_energy_at_the_clean_site_over_the_far_atoms'_eV": -0.0, "nearest_atoms": "5 Ge at 2.29–2.78 Å", "host_atoms_that_moved_over_0.3_bonds": 1, "Lowdin_charge_e": 0.73, "moment_added_to_the_cell_muB": 0.0, "charge_correction_eV": 0.04, "atoms": ["Cu 0.00 0.00 0.00", "Ge 2.13 -0.83 0.03", "Ge -2.26 0.43 -0.20", "Ge -1.23 -0.78 1.93", "Ge -0.74 2.47 0.01", "Ge -1.41 -0.91 -2.22", "Ge 1.65 3.24 0.03", "Ge 3.27 0.02 -1.94", "Ge 3.30 0.02 2.00", "Ge -0.94 -3.30 -1.91", "Ge -0.11 0.04 3.93", "Ge -0.97 -3.25 2.06", "Ge -0.12 0.05 -4.05", "Ge 0.23 -4.09 0.09", "Ge 2.50 -3.25 0.06", "Ge 2.90 2.48 -1.97", "Ge -1.98 3.26 -1.98", "Ge 2.88 2.47 2.05", "Ge -1.85 3.35 2.06", "Ge -3.54 0.02 2.52"]}, "in_the_perfect_crystal": {"nearest_atoms": "6 Ge at 2.45 Å", "host_atoms_that_moved_over_0.3_bonds": 0, "Lowdin_charge_e": 0.83, "moment_added_to_the_cell_muB": 0.0, "charge_correction_eV": 0.04, "atoms": ["Cu 0.00 0.00 0.00", "Ge 0.00 -1.28 2.09", "Ge 0.00 -1.28 -2.09", "Ge -1.21 2.13 0.00", "Ge 0.01 1.28 -2.09", "Ge 0.01 1.28 2.09", "Ge 1.22 -2.13 0.00", "Ge -3.47 -1.23 0.00", "Ge 3.47 1.23 0.00", "Ge -2.33 -2.06 -2.02", "Ge -3.50 1.24 0.00", "Ge -2.33 -2.06 2.02", "Ge 2.34 2.07 -2.02", "Ge 3.51 -1.23 0.00", "Ge 2.34 2.07 2.02"]}}, "notes_on_the_results": {"doubts": ["Our DFT code warned of gap_may_close in HSE06 and the dielectric-dependent r²SCAN hybrid."]}, "run_times": ["r²SCAN relaxation of the host alone in the dipole's cell, with a search for lower electronic states, in our DFT code (576 atoms): 376 s on 32 vCPUs (AMD EPYC).", "a search of a defect's sites and shapes, with the learned potential PET-MAD, 2 runs (576 atoms): 258 to 607 s each on 16 vCPUs (AMD EPYC).", "r²SCAN relaxation of the defect in the dipole's cell, with a search for lower electronic states, in our DFT code, 19 runs (577 atoms): 571 to 1,392 s each on 32 vCPUs (AMD EPYC, Intel Xeon).", "relaxations with a learned potential, and not DFT, 12 runs (577 atoms): 8 to 23 s each on one shared H100.", "r²SCAN relaxation of the host after the guest has left, in the dipole's cell, with a search for lower electronic states, in our DFT code (576 atoms): 811 s on 32 vCPUs (AMD EPYC).", "HSE06 single point of the defect in the dipole's cell, with a search for lower electronic states, in our DFT code (577 atoms): 56 s on one H200.", "HSE06 single point of the host alone in the dipole's cell, with a search for lower electronic states, in our DFT code (576 atoms): 48 s on one H200.", "HSE06 single point of the defect in the dipole's cell, with a search for lower electronic states, in our DFT code (577 atoms): 65 s on one H100.", "r²SCAN relaxation of carriers that the clean core traps, in the dipole's cell, with a search for lower electronic states, in our DFT code, 2 runs (576 atoms): 417 to 443 s each on 32 vCPUs (AMD EPYC).", "dielectric-dependent r²SCAN hybrid single point of the defect in the dipole's cell, with a search for lower electronic states, in our DFT code (577 atoms): 75 s on one H100.", "dielectric-dependent r²SCAN hybrid single point of the host alone in the dipole's cell, with a search for lower electronic states, in our DFT code (576 atoms): 61 s on one H200.", "r²SCAN relaxation of the host alone in the perfect supercell, with a search for lower electronic states, in our DFT code (576 atoms): 359 s on 32 vCPUs (AMD EPYC).", "r²SCAN relaxation of the defect in the perfect supercell, with a search for lower electronic states, in our DFT code, 9 runs (577 atoms): 491 to 2,089 s each on 32 vCPUs (AMD EPYC).", "HSE06 single point of the defect in the perfect supercell, with a search for lower electronic states, in our DFT code, 2 runs (577 atoms): 55 to 58 s each on one H200.", "HSE06 single point of the host alone in the perfect supercell, with a search for lower electronic states, in our DFT code (576 atoms): 46 s on one H200.", "dielectric-dependent r²SCAN hybrid single point of the defect in the perfect supercell, with a search for lower electronic states, in our DFT code (577 atoms): 64 s on one H200.", "dielectric-dependent r²SCAN hybrid single point of the host alone in the perfect supercell, with a search for lower electronic states, in our DFT code (576 atoms): 62 s on one H200."]}